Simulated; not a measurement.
{"formula": "Tl3Pu2SbSe6", "space_group": "C2/m", "property": "refractive index and optical absorption", "method": {"name": "r²SCAN+rVV10 by independent particles, moved to HSE06's gap, without excitons, local fields, phonons or spin–orbit coupling", "program": "dft", "known_error": "We have no test on magnets, and in our tests on 54 other crystals with direct gaps over 1.2 eV, it missed the refractive index measured below the gap by 3% on average."}, "notes": ["In a magnet one shift for all transitions is crude, and those within an ion's own shell, which colour many such crystals, are missing. With Tl and Pu, spin–orbit coupling could lower the edge by anything from almost nothing to about 1.2 eV, and no value from this spectrum is corrected for that. If p, d or f levels of Tl, Pu and Sb form a band edge, spin–orbit coupling mixes them, which can brighten a weak or forbidden transition, though not one that parity forbids, and can shrink the spread between polarisations. r²SCAN+rVV10 misplaces the f levels of Pu, so the transitions from or to them are unreliable.", "Spin–orbit coupling, which is left out, splits a partly filled f shell, and may change the gap and this spectrum markedly.", "The onsets share the error of HSE06's gap. We have no test on such magnets, and in our tests on four magnetic dioxides of actinides HSE06 missed the measured gap by 0.3 eV on average.", "The remaining notes are on the crystal's structure and ground state.", "A partly filled 5f shell has several states in r²SCAN, and a calculation can end in one that is up to 0.1 eV per atom above the lowest, with another gap and another ranking of the magnetic orders.", "r²SCAN puts the filled 5f levels of plutonium too high and the empty ones too low, so the real gap may be much wider than r²SCAN's.", "The ground state's band edges weren't searched for again with spin–orbit coupling, so its gap with that may be too wide. The ground state's two gaps alone don't show whether spin–orbit coupling has inverted the bands.", "With spin–orbit coupling a gap in r²SCAN+rVV10 is usually too narrow, unless the bands are inverted, so it needn't be nearer the real one than the gap without.", "r²SCAN+rVV10 can choose the wrong magnetic order, or give one to a crystal that really has none."], "caution": "Some of these results are doubtful; see the notes after them.", "values": {"refractive_index_at_long_wavelengths": 3.16, "electronic_permittivity": 9.98, "refractive_index_at_589_nm": 3.84, "refractive_index_at_589_nm_by_polarisation": {"at 32° from a": 3.72, "at 13° from c": 3.81, "along b": 3.99}, "birefringence_at_long_wavelengths": 0.08, "birefringence_at_589_nm": 0.272, "abbe_number": null, "onset_of_direct_absorption_at_1_per_μm_eV": 1.42, "onset_above_band_gap_eV": 0.09, "onset_of_direct_absorption_at_10_per_μm_eV": 2.18, "direct_absorption_at_589_nm_per_μm": 6.3, "efficiency_of_an_ideal_solar_cell_0.5_μm_thick_by_direct_absorption_percent": 30.0}, "structure": {"cell": {"a": 7.3, "b": 12.817, "c": 7.94, "beta": 108.24}, "sites": [["Tl", "2a", 0, 0, 0], ["Tl", "4g", 0, 0.3301, 0], ["Pu", "4h", 0, 0.1661, 0.5], ["Sb", "2d", 0, 0.5, 0.5], ["Se", "4i", 0.2402, 0, 0.7116], ["Se", "8j", 0.2337, 0.3359, 0.7076]], "relaxed_in": "r²SCAN+rVV10", "starting_structure": "a calculated one from the Alexandria database"}, "ground_state": {"method": "r²SCAN+rVV10", "program": "dft", "energy_above_hull_meV_per_atom": 4, "magnetic_order": "antiferromagnetic"}, "notes_on_the_results": {"notes": ["Every transition is moved up by 0.63 eV, which makes the least direct gap 1.33 eV, as in HSE06. That is also its band gap.", "The transition across r²SCAN+rVV10's least direct gap is weak: its Kane energy 2|p|²/m is 0.28 eV, as a mean over polarisations. That is summed over the 2 transitions within about 0.03 eV of the lowest. The first transition at that point whose mean Kane energy is 1 eV or more lies 1.13 eV higher.", "Some polarisation reaches 1 per μm at 1.36 eV, and at 1.51 eV all of them do, a spread of 0.16 eV. The first polarisation lies nearly perpendicular to the bc plane and the last along b, 90° apart.", "Up to 8 eV, the mean ε₂, smoothed by 0.1 eV, has peaks of 13 at 3.3 eV and 14 at 4.2 eV.", "Light of 589 nm lies above the direct gap, so the index there is the real part of a complex one, which we haven't tested and which can change fast with the wavelength. The mean index rises by 0.3450 from 656 to 486 nm, for an Abbe number of 8.3, which doesn't count, since the crystal absorbs at or near those wavelengths.", "Sunlight (AM1.5G) offers 35.1 mA/cm² above the band gap of 1.33 eV, of which a film 500 nm thick on a mirror, with no reflection at its front, absorbs 31.4. With only the radiative loss of a perfect absorber with that gap, a film's efficiency would be 30.0%.", "The remaining notes are on the crystal's structure and ground state.", "The ground state's moments on plutonium are the spins alone, without the orbital moments that spin–orbit coupling brings. The real moments on plutonium, and their order, may be quite different, or they may vanish."]}, "run_times": {"this_property": ["HSE06 single point with band energies, 2 runs (24 atoms, 12 k-points, bands at 3 k-points, spin-polarised): 18 to 21 min each on 32 vCPUs (Intel Xeon).", "PBEsol+U single point, 2 runs (24 atoms, 4 k-points, spin-polarised): 88 s to 3.5 min each on 4 vCPUs (Intel Xeon).", "PBEsol+U search for the lowest filling of the orbitals (24 atoms, 4 k-points, spin-polarised, light settings): 22 min on 4 vCPUs (Intel Xeon).", "r²SCAN+rVV10 single point with independent-particle optics, 2 runs (24 atoms, 72 k-points, spin-polarised): 4.9 min (1 k-point for the optics, 86 empty bands) and 2.9 h (172 empty bands, k·p interpolation between the k-points) on 16 vCPUs (Intel Xeon).", "Together these used 70 vCPU-hours."]}}